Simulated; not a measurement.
{"formula": "Sr2Cu2Ga3", "space_group": "C2/m", "property": "Bader charges", "method": {"name": "r²SCAN, with Bader's analysis of the density", "program": "our DFT code", "known_error": "In our tests on over 100 crystals, our DFT code's and VASP's mean charges of an element differed by 0.01 e in the median, and by about 0.3 e at most, in perchlorates, where our DFT code's match a calculation with all the electrons."}, "notes": ["A Bader charge is not an oxidation state: in a salt it's usually smaller, and in an alloy it also counts how the atoms share the space.", "Our own script averages the atoms' charges, and gives any maximum of the density on a bond between two like atoms of a non-metal or metalloid to those atoms.", "Electrons between the atoms, as in an electride, count as an atom's unless the density has a maximum there."], "values": {"mean_charges_e": {"Sr": 1.26, "Cu": -0.57, "Ga": -0.46}, "mean_basin_volumes_Å3": {"Sr": 20.5, "Cu": 18.8, "Ga": 22.9}}, "structure": {"cell": {"a": 11.331, "b": 4.134, "c": 7.559, "beta": 123.68}, "sites": [["Sr", "4i", 0.3671, 0, 0.2408], ["Cu", "4i", 0.3766, 0, 0.8036], ["Ga", "2a", 0, 0, 0], ["Ga", "4i", 0.1533, 0, 0.4378]], "relaxed_in": "r²SCAN", "starting_structure": "a calculated one from the Alexandria database"}, "ground_state": {"method": "r²SCAN", "program": "our DFT code", "energy_above_hull_meV_per_atom": 97, "magnetic_order": "none"}, "run_times": {"this_property": ["Our DFT code, r²SCAN single point with Bader charges (7 atoms, 672 k-points): 12 s on 16 vCPUs (AMD EPYC)."]}}